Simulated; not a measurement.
{"formula": "Sr2AlVO6", "space_group": "Fm-3m", "property": "electric field gradients and quadrupole couplings", "method": {"name": "r²SCAN", "program": "dft", "known_error": "In our tests on 74 crystals, 83 quadrupole couplings of various elements lay typically 10% from the measured ones, and within 25% four times in five, though small ones can be far off."}, "notes": ["The gradients are for atoms at rest. Vzz is the tensor's principal value of largest size. A coupling is the size of eQVzz/h, for the isotope's tabulated quadrupole moment Q (Stone, IAEA, INDC(NDS)-0833, 2021).", "The remaining notes are on the crystal's structure and ground state.", "The gap in r²SCAN is typically 20 to 30% too narrow, by our tests."], "values": {"sites": {"Sr": {"Vzz_1e21_V_per_m2": 0.0}, "Al": {"Vzz_1e21_V_per_m2": 0.0}, "V": {"Vzz_1e21_V_per_m2": 0.0}, "O": {"Vzz_1e21_V_per_m2": 4.39, "asymmetry": 0.0, "Vzz_axis": "along ⟨100⟩ (along its bonds to Al and V)", "isotope": "17O", "quadrupole_coupling_size_MHz": 2.72, "highest_NQR_line_MHz": 0.816}}}, "structure": {"cell": {"a": 7.591}, "sites": [["Sr", "8c", 0.25, 0.25, 0.25], ["Al", "4a", 0, 0, 0], ["V", "4b", 0.5, 0.5, 0.5], ["O", "24e", 0.252, 0, 0]], "relaxed_in": "r²SCAN", "starting_structure": "a calculated one from the Open Quantum Materials Database"}, "ground_state": {"method": "r²SCAN", "program": "dft", "energy_above_hull_meV_per_atom": 78, "magnetic_order": "none"}, "notes_on_the_results": {"notes": ["Among the atoms of O, Vzz lies along 3 different directions.", "By Löwdin's projections, O's p orbital along the axis of Vzz holds 1.60 electrons, and the two across it 1.69 each on average. These counts move charge from anions to cations, so they compare only between sites with like neighbours, and to about 0.03 electron. In our tests an imbalance of under 0.2 electron followed the gradient poorly."]}, "run_times": {"this_property": ["r²SCAN single point with electric field gradients (10 atoms, 7×7×7 k-mesh): 5 s on 4 vCPUs (AMD EPYC).", "r²SCAN single point (10 atoms, 7×7×7 k-mesh): 6 s on 4 vCPUs (AMD EPYC).", "Together these used 44 vCPU-seconds."]}}